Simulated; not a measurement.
{"formula": "TaWSe4", "space_group": "Pm", "property": "a calculation that gave no result", "of": {"calculation": "magnetocrystalline anisotropy", "settings": {"functional": "r2SCAN", "self-consistent": false}}, "method": {"name": "magnetocrystalline anisotropy, for the crystal as relaxed in r²SCAN+rVV10", "program": "dft"}, "notes": ["The remaining notes are on the crystal's structure and ground state.", "With spin–orbit coupling a gap in r²SCAN+rVV10 is usually too narrow, so it needn't be nearer the real one than the gap without.", "r²SCAN+rVV10 can choose the wrong magnetic order, or give one to a crystal that really has none."], "caution": "The crystal's structure or ground state is in some doubt; see the notes after the results.", "structure": {"cell": {"a": 5.863, "b": 3.383, "c": 6.744, "beta": 106.97}, "sites": [["Ta", "1a", 0, 0, 0], ["W", "1b", 0.4828, 0.5, 0.9997], ["Se", "1a", 0.5702, 0, 0.7479], ["Se", "1a", 0.739, 0, 0.2515], ["Se", "1b", 0.0718, 0.5, 0.7375], ["Se", "1b", 0.2479, 0.5, 0.2614]], "relaxed_in": "r²SCAN+rVV10", "starting_structure": "a calculated one from the Open Quantum Materials Database"}, "ground_state": {"method": "r²SCAN+rVV10", "program": "dft", "energy_above_hull_meV_per_atom": 12, "magnetic_order": "antiferromagnetic"}, "notes_on_the_results": {"notes": ["The anisotropy is not settled, since second variation couldn't be solved, and self-consistent runs alone aren't made for an order of so low a symmetry. The finest k-mesh has 60 points, with a smearing of 0.05 eV.", "The remaining notes are on the crystal's structure and ground state.", "The crystal's relaxation began in space group Amm2 with 6 atoms in the primitive cell, and didn't keep that symmetry.", "Another structure of this formula, one from our own calculations in space group Pm too but with its atoms arranged differently, lies 12 meV per atom below the crystal.", "In r²SCAN+rVV10, a gap as narrow as this crystal's is often half the real one, or less."]}, "run_times": {"this_calculation": ["r²SCAN single point with force-theorem magnetic anisotropy, stopped by an error (12 atoms, 60 k-points, spin-polarised): 50 s on 16 vCPUs (AMD EPYC).", "r²SCAN single point (12 atoms, 60 k-points, spin-polarised): 59 s on 4 vCPUs (AMD EPYC).", "pymatgen, Ewald sums of magnetic dipoles: 1 s on 4 vCPUs (AMD EPYC).", "Together these used 17 vCPU-minutes."]}}